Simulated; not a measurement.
{"formula": "In2WO6", "space_group": "P2/c", "property": "relaxed structure and formation energy", "method": {"name": "r²SCAN", "program": "dft", "known_error": "On oxides and halides in our tests, it missed measured formation enthalpies by 0.07 eV per atom and volumes by 1% on average. Its competing phases and elements may have used any of our builds. Put on one zero, their energies agreed within 0.13 meV per atom in nine of ten, but about one magnetic run in fifty ended in another state."}, "notes": ["A learned potential took the relaxation's first steps, and DFT finished it. No distortion of lower symmetry was looked for, except any that an order of spins or orbitals brings, so the crystal may be unstable against one.", "The values with spin–orbit coupling rest on a further run, with no atom moved. All the others leave it out.", "The hull is built from a list of measured and predicted phases of these elements, in the same method. Most of those were relaxed by a learned potential and then loosely by DFT, which in a few left the potential's cell as it was.", "In our tests the cohesive energies of 22 transition metals missed by 0.4 eV per atom on average, and a compound carries its elements' errors in proportion.", "A label such as In1 counts that element's sites, in the structure's order.", "The formation energy is relative to tetragonal In, bcc W and O₂ molecules.", "The relaxed crystal is itself among the listed phases, one from the Materials Project.", "The gap in r²SCAN is typically 20 to 30% too narrow, by our tests."], "values": {"formation_energy_eV_per_atom": -2.035, "energy_above_hull_meV_per_atom": 22, "cohesive_energy_eV_per_atom": 5.35, "band_gap_eV": 2.86, "gap_is_direct": false, "least_direct_gap_eV": 3.06, "density_g_per_cm3": 7.76, "volume_Å3_per_atom": 12.12, "magnetic_order": "none", "formation_energy_with_spin_orbit_eV_per_atom": -2.028, "band_gap_with_spin_orbit_eV": 2.84, "least_direct_gap_with_spin_orbit_eV": 3.04, "dimensions_of_bonding": 3, "is_polar": false, "nearest_neighbours_Å": {"W–O": 1.8, "In–O": 2.09}, "neighbours": {"In1": "8 O (6 at 2.16 to 2.35 and 2 at 2.82 Å)", "In2": "8 O (4 at 2.09 to 2.14 and 4 at 2.55 to 2.65 Å)", "In3": "6 O at 2.10 to 2.28 Å [InO₆ octahedron, angles 75 to 106°]", "W": "6 O (5 at 1.80 to 1.99 and 1 at 2.25 Å) [WO₆ octahedron, uneven bonds, angles 76 to 106°]", "O1 and O6": "1 W at 1.89 to 1.94 Å and 2 In at 2.12 to 2.18 Å", "O2 and O5": "1 W at 1.80 to 1.83 Å and 2 In (1 at 2.14 to 2.15 and 1 at 2.65 to 2.82 Å)", "O3": "1 W at 1.99 Å and 3 In (1 at 2.16, 1 at 2.28 and 1 at 2.55 Å)", "O4": "3 In (1 at 2.09, 1 at 2.10 and 1 at 2.35 Å) and 1 W at 2.25 Å"}, "shortest_distances_of_other_pairs_Å": {"In–W": 3.39, "In–In": 3.43}, "lowest_mixture_of_other_formulas": [{"formula": "In2O3", "space_group": "Ia-3", "share_of_atoms": 0.556, "formation_energy_eV_per_atom": -1.851, "structure_is_from": "the Materials Project"}, {"formula": "WO3", "space_group": "Pbcn", "share_of_atoms": 0.444, "formation_energy_eV_per_atom": -2.313, "structure_is_from": "the Materials Project"}], "energy_above_that_mixture_meV_per_atom": 21}, "structure": {"cell": {"a": 7.364, "b": 5.119, "c": 11.677, "beta": 97.7}, "sites": [["In", "2e", 0, 0.2087, 0.25], ["In", "2f", 0.5, 0.2808, 0.25], ["In", "4g", 0.2677, 0.2646, 0.8952], ["W", "4g", 0.2352, 0.2301, 0.6036], ["O", "4g", 0.0018, 0.0914, 0.6172], ["O", "4g", 0.1634, 0.3892, 0.4677], ["O", "4g", 0.1919, 0.484, 0.7259], ["O", "4g", 0.2909, 0.0114, 0.2655], ["O", "4g", 0.3416, 0.0656, 0.0556], ["O", "4g", 0.4696, 0.4099, 0.6252]], "relaxed_in": "r²SCAN", "before_relaxation": {"source": "a calculated one from the Alexandria database", "space_group": "P2/c", "cell": {"a": 7.505, "b": 5.181, "c": 11.923, "beta": 96.68}, "sites": [["In", "2e", 0, 0.2069, 0.25], ["In", "2f", 0.5, 0.2823, 0.25], ["In", "4g", 0.2639, 0.2655, 0.8967], ["W", "4g", 0.2401, 0.2295, 0.6087], ["O", "4g", 0.0028, 0.0885, 0.6199], ["O", "4g", 0.1669, 0.3958, 0.4746], ["O", "4g", 0.1934, 0.4911, 0.7295], ["O", "4g", 0.2954, 0.0018, 0.263], ["O", "4g", 0.3408, 0.0659, 0.0527], ["O", "4g", 0.4732, 0.4096, 0.6266]]}}, "notes_on_the_results": {"notes": ["Through its 8 O, In1 shares edges with 6 In and 2 W, and corners with 4 W. Through its 8 O, In2 shares edges with 4 In and 4 W, and corners with 4 In. Through its 6 O, In3 shares edges with 3 In and 1 W, and corners with 2 In (In–O–In 126 to 130°) and 4 W. Through its 6 O, W shares edges with 4 In, and corners with 6 In.", "The crystal lies 22 meV per atom above another structure of this formula, one built by analogy with a form of Fe₂WO₆, in space group Pbcn. That structure has a formation energy of −2.057 eV per atom and 12.1 Å³ per atom, and is listed with 36 atoms in its primitive cell. On its own mesh of k-points, that structure's gap is 3.0 eV in r²SCAN.", "No moments survive from a start with parallel spins.", "The band gap is indirect, from Γ to the zone-boundary point k = (0.5, 0, 0). The least direct gap lies at a point near k = (0.34, 0, −0.1). Here k is in the reciprocal axes of the conventional cell."]}, "run_times": {"relaxation_and_ground_state": ["The learned potential PET-MAD, first guess at the structure, which DFT may not use (36 atoms): 14 s on 4 vCPUs (AMD EPYC).", "r²SCAN single point, 2 runs (36 atoms): 12 s (24 k-points, spin-polarised) and 18 s (100 k-points) on 16 vCPUs (AMD EPYC).", "r²SCAN single point (36 atoms, 18 k-points): 14 s on 4 vCPUs (AMD EPYC).", "r²SCAN relaxation (36 atoms, 24 k-points, 6 steps): 14 s on 16 vCPUs (AMD EPYC).", "r²SCAN single point with band energies, 3 runs (36 atoms, 24 k-points): from 14 s (bands at 32 k-points) to 25 s (bands at 77 k-points) on 16 vCPUs (AMD EPYC), summing to 53 s.", "r²SCAN+SOC single point with band energies (36 atoms, 18 k-points, bands at 14 k-points): 27 s on 16 vCPUs (AMD EPYC).", "Together these used 35 vCPU-minutes."]}}